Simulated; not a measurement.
{"fragment": "SiCl", "formula": "SiCl", "face": "Ir(111)", "about": "Part of a network of reactions for the thermal atomic layer deposition of Ir on itself. The slab was cut from the crystal at rev-vdW-DF2's lattice (a = 3.859 Å), and is 11.1 Å thick, with its lowest 67% of atoms held. In rev-vdW-DF2's tests of this slab with Cl, CO and an adatom, a finer k-mesh than the energies' moved an energy of adsorption by up to 0.02 eV (1.0%), a wider cell (where the site was the same) by 0.05 eV (2.3%), and more held layers by 0.06 eV (2.9%), where the percentages are of those energies' mean size.", "method": "Plane-wave PAW DFT. rev-vdW-DF2 made the structures and vibrations, from starts that learned potentials proposed, and r²SCAN+rVV10, optB88-vdW and RPBE are single points on those structures. optB88-vdW is close kin to rev-vdW-DF2, so their agreement shows little, and RPBE has no dispersion, so it binds large fragments too weakly. A star marks what is adsorbed. Each fragment is alone in its cell on a clean face, where a film that grows is crowded and rough. Energies are electronic, with no zero-point energy unless they say so. The slab is Ir96, with its lowest 64 atoms held, in a cell of 1.03 nm² by 27.5 Å, with a dipole correction. Its k-mesh is 2×2 shifted for structures and 3×3 shifted for energies, which are extrapolated from a Gaussian smearing of 0.2 eV. Each energy had a search for lower electronic states. rev-vdW-DF2's also tested for a magnet, and the other methods have spin only where it found one. Free molecules and solids were relaxed in rev-vdW-DF2 too, in cells and meshes of their own, and each method has one cutoff for them and the slab. Atoms count as bonded within 1.22 times the sum of their covalent radii plus 0.1 Å, and hollows of different stacking aren't told apart. Wavenumbers are with the slab held still, so by the reduced mass the stretch of a bond to one of its atoms is too low, by up to about half where that atom is much the lighter.", "search": "The learned potential PET-MAD relaxed 40 starts, which were made by docking it at random sites. It then tried 16 changes to the lowest. Another learned potential relaxed 48 more starts. DFT relaxed 2 of the proposed structures.", "known_errors": ["Against 9 binding energies of H, O and small molecules on Ru, Rh and Ir, derived from measurements, the mean absolute error was 0.33 eV (29% of the mean size) in rev-vdW-DF2, 0.49 (43%) in r²SCAN+rVV10, 0.33 (29%) in optB88-vdW and 0.29 (25%) in RPBE. In rev-vdW-DF2, all of them were too strong. RPBE's error is mostly that of NH₃ and two alkanes, which it binds too weakly or not at all. In rev-vdW-DF2, 7 differences between them of over 0.2 eV (0.61 on average) were 25% off, and 100% had the right sign. So rev-vdW-DF2 missed our pass mark (0.2 eV and 25%, with differences under 50% off and 85% right in sign). Trends between faces are barely tested. No measured case had a halogen, a precursor or a large ligand, or was on Mo or a compound.", "A random 75 early fragments were searched again, about three times as hard and from another seed. In rev-vdW-DF2 that found a state over 0.1 eV lower (3% of a mean formation energy) in 6 of them, by at most 0.8 eV. The larger ones among them had had about 50 to 65 starts on PET-MAD, where later ones have 112."], "first_starts_that_became_something_else_on_PET-MAD": {"Cl* + Si*": 11}, "formation_energy_eV": {"reaction": "SiH4(g) + HCl(g) → SiCl* + 2.5 H2(g)", "rev-vdW-DF2": -3.06, "r²SCAN+rVV10": -3.35, "optB88-vdW": -2.97, "RPBE": -2.5, "range": "0.85 eV, 29% of their mean size (0.38 eV without RPBE)", "signs": "agree"}, "in_rev-vdW-DF2": {"bonded": "Si to 3 Ir", "bonds_to_the_slab_Å": {"Si1–Ir(s)": [2.33, 2.34, 2.34]}, "own_bonds_Å": {"Si1–Cl2": 2.04}, "bader_charge_e": 1.07, "bader_charges_e": {"Si1": 1.78, "Cl2": -0.71}, "work_function_eV": {"clean": 5.75, "with_it": 5.62}, "d_band_centre_of_the_bonded_atoms_when_clean_eV": -2.13, "largest_move_of_a_slab_atom_Å": 0.12, "wavenumbers_cm-1": "62 62 232 238 244 624", "poses_and_their_eV_above_it_on_the_structures_mesh": [["Si to 3 Ir", 0.0], ["Si to 3 Ir", 0.12]], "structure_Å": "Si1 0.00 0.00 1.71; Cl2 0.00 0.00 3.75; Ir(s) -1.45 -0.82 0.07; Ir(s) -0.02 1.67 0.07; Ir(s) 1.44 -0.83 0.07"}, "run_times": ["a search for a fragment's poses with the learned potential PET-MAD (98 atoms): 271 s on 16 vCPUs (Intel Xeon).", "relaxations with a learned potential, and not DFT (98 atoms): 7 s on one shared H100.", "rev-vdW-DF2 relaxation of a slab, 3 runs (96 to 98 atoms): 58 to 125 s each on 16 vCPUs (AMD EPYC).", "rev-vdW-DF2 single point on a slab, with a search for lower electronic states, 3 runs (96 to 98 atoms): 30 to 638 s each on 16 vCPUs (AMD EPYC).", "r²SCAN+rVV10 single point on a slab, with a search for lower electronic states, 2 runs (96 to 98 atoms): 206 to 623 s each on 16 vCPUs (AMD EPYC, Intel Xeon).", "optB88-vdW single point on a slab, with a search for lower electronic states, 2 runs (96 to 98 atoms): 52 to 210 s each on 16 vCPUs (AMD EPYC, Intel Xeon).", "RPBE single point on a slab, with a search for lower electronic states, 2 runs (96 to 98 atoms): 39 to 91 s each on 16 vCPUs (AMD EPYC).", "rev-vdW-DF2 force constants of an adsorbate by finite differences in the DFT code (98 atoms): 232 s on 16 vCPUs (AMD EPYC)."]}